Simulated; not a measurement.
{"formula": "ScMg2In", "space_group": "P4/mmm", "property": "optical response and colour of a metal", "method": {"name": "r²SCAN", "program": "dft", "known_error": "In our tests on 21 metals, its reflectance near 633 nm missed the measured one by 4 percentage points in the median, but by 19 to 28 in copper, TiN and AuAl₂, and in an earlier test by 38 in VN."}, "notes": ["The spectrum is that of independent particles, without local fields or spin–orbit coupling. The free electrons' damping isn't calculated, but taken as 0.1 eV. The transitions between bands are smeared by 0.1 eV, and their lifetimes, which would smooth peaks and dips, are left out.", "A reflectance is a flat surface's at normal incidence, and the colour is that of its mirror reflection in daylight. They and ε are means over polarisations. The film is free-standing and has that mean ε, and the sunlight is AM1.5G. The sphere is far smaller than the wavelength, and a value for a range is a mean over photon energy. The dip is the lowest clear local minimum from 390 to 750 nm, and its place is only rough.", "The lowest plasmon is taken as the first energy at which ε₁ rises through zero with an ε₂ under 2, or under 5 if that zero is sharp. The strongest peak of energy loss can lie far higher. Over 8 eV ε₁ often grazes zero, so the plasmon can be many eV wide, and another zero could have counted. Its energy hasn't been tested against measurement."], "values": {"unscreened_plasma_energy_of_free_electrons_eV": 5.11, "least_unscreened_plasma_energy_over_polarisations_eV": 4.59, "polarisation_of_plasmon_and_onset": "across c", "lowest_plasmon_eV": 12.29, "interband_onset_eV": null, "reflectance_percent": {"450 nm": 44, "550 nm": 53, "633 nm": 56, "650 nm": 56}, "permittivity_at_633_nm": {"ε1": -1.1, "ε2": 18}, "dip_in_reflectance": {"wavelength_nm": 460, "reflectance_percent": 44}, "interband_ε2": {"0.5 eV": 31, "0.75 eV": 22, "1 eV": 19, "1.25 eV": 18, "1.5 eV": 16, "2 eV": 17, "3 eV": 14, "5 eV": 6.1}, "plasmonic_quality_−ε1/ε2_at_633_nm": 0.06, "colour_CIELAB": {"L*": 78, "a*": 1, "b*": 8, "C*": 8}, "sunlight_absorbed_by_an_opaque_piece_percent": 42, "daylight_through_a_10_nm_film_percent": 29, "width_of_hyperbolic_range_eV": 0.0, "absorption_of_a_small_sphere_in_water_um2_per_um3": {"400 to 700 nm": 19, "700 to 1350 nm": 6.7}, "mean_interband_ε2_from_800_to_2500_nm": 20}, "structure": {"cell": {"a": 4.368, "c": 4.607}, "sites": [["Sc", "1a", 0, 0, 0], ["Mg", "2e", 0, 0.5, 0.5], ["In", "1c", 0.5, 0.5, 0]], "relaxed_in": "r²SCAN", "starting_structure": "a calculated one from the Alexandria database"}, "ground_state": {"method": "r²SCAN", "program": "dft", "energy_above_hull_meV_per_atom": 0, "magnetic_order": "none"}, "notes_on_the_results": {"notes": ["The free electrons' plasma energy is 5.11 eV (5.3 across c and 4.6 along c). The plasmon is given for light polarised across c, where the crystal conducts best. That polarisation's ε₁ first rises through zero at 2.69 eV, but with an ε₂ of 9.8 that is too damped to count as a plasmon. The lowest zero that is sharp, or has little loss, is the plasmon at 12.29 eV.", "For light polarised across c, the ε₂ of the transitions between bands is already over 1 at 0.3 eV, the lowest energy that is looked at, so no onset is given. A clear window, in which it stays under 1 just above the plasmon, is looked for only where the plasmon lies under 5 eV.", "At 633 nm, by axis, ε is −5.7 + 14i across c and 8.2 + 26i along c. Depending on the polarisation, it reflects 58% across c and 54% along c, a contrast of 4 points.", "The absorption of a small sphere of it in water has no strong, clear peak between 0.5 and 5 eV, but rises to 61 μm² per μm³ by 5 eV. The sphere's plasmon needs ε₁ near −3.5 and a small ε₂.", "From 1.12 eV to 2.68 eV, ε₁ is negative for one polarisation and positive for another, and that is the widest of several such stretches. But to count as hyperbolic it has to be larger in size than ε₂ in both, and no such range is 0.05 eV wide. Within that stretch it comes nearest at 1.49 eV, where ε is −10 + 18i across c and 7.5 + 14i along c.", "The remaining notes are on the crystal's structure and ground state.", "The crystal's relaxation began in space group Pmmm with 4 atoms in the primitive cell, and ended within 0.03 Å of the higher symmetry of space group P4/mmm."]}, "run_times": {"this_property": ["r²SCAN single point with independent-particle optics (4 atoms, 686 k-points, 31 empty bands): 1.8 min on 4 vCPUs (AMD EPYC)."]}}